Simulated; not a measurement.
{"formula": "Sc2FeAg", "space_group": "P4/mmm", "property": "phonon-limited electrical resistivity", "method": {"name": "An attempt at harmonic phonons and their coupling to each spin's electrons by linear response in PBEsol, without spin–orbit coupling", "program": "dft", "known_error": "It leaves out magnons and disorder of the spins, and in our tests it gave 0.24 to 0.79 times the measured resistivities of seven magnets that are ordered at 300 K, and Fe's current a polarisation of 21%, against 77% measured in a film (arXiv:2412.20531)."}, "notes": ["It's in PBEsol since we don't run r²SCAN's linear response on magnets.", "The remaining notes are on the crystal's structure and ground state.", "r²SCAN puts the magnetic metals Cr, Fe and Co too low in energy beside many of their compounds, so one that has been made can seem unstable, most of all where that element is among its competing phases.", "r²SCAN can give a metal moments that are too large, or that the real one lacks, and can choose the wrong order."], "values": {"resistivity_300K_microohm_cm": null}, "structure": {"cell": {"a": 3.235, "c": 6.927}, "sites": [["Sc", "2g", 0, 0, 0.2232], ["Fe", "1c", 0.5, 0.5, 0], ["Ag", "1d", 0.5, 0.5, 0.5]], "relaxed_in": "r²SCAN", "starting_structure": "a calculated one from the Alexandria database"}, "ground_state": {"method": "r²SCAN", "program": "dft", "energy_above_hull_meV_per_atom": 76, "magnetic_order": "ferromagnetic"}, "notes_on_the_results": {"notes": ["No value is given. PBEsol loses its moments, so the response would be of another state than the ground state's. Either state may be the real one."]}, "run_times": {"this_property": ["PBEsol single point (4 atoms, 128 k-points, spin-polarised): 5 s on 4 vCPUs (Intel Xeon).", "PBEsol relaxation, 2 runs (4 atoms): 10 s (512 k-points, 7 steps) and 14 s (3,072 k-points, 5 steps) on 4 vCPUs.", "PBEsol relaxation (4 atoms, 3,072 k-points, spin-polarised, 2 steps): 8 s on 16 vCPUs (Intel Xeon).", "Together these used 4.1 vCPU-minutes."]}}